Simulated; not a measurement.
{"formula": "YIrP", "space_group": "I4_1md", "property": "relaxed structure and formation energy", "method": {"name": "r²SCAN", "program": "dft", "known_error": "On compounds other than oxides and halides in our tests, it missed measured formation enthalpies by 0.06 eV per atom and volumes by 1.6% on average. Its competing phases and elements may have used any of our builds. Put on one zero, their energies agreed within 0.13 meV per atom in nine of ten, but about one magnetic run in fifty ended in another state."}, "notes": ["A learned potential took the relaxation's first steps, and DFT finished it. No distortion of lower symmetry was looked for, except any that an order of spins or orbitals brings, so the crystal may be unstable against one.", "The values with spin–orbit coupling rest on a further run, with no atom moved. All the others leave it out.", "The hull is built from a list of measured and predicted phases of these elements, in the same method. Most of those were relaxed by a learned potential and then loosely by DFT, which in a few left the potential's cell as it was.", "In our tests the cohesive energies of 22 transition metals missed by 0.4 eV per atom on average, and a compound carries its elements' errors in proportion.", "The states at the Fermi level are averaged over about 0.1 eV.", "The formation energy is relative to hcp Y (ferromagnetic in r²SCAN, unlike the real metal; the moments lower that metal by about 40 meV per Y atom), fcc Ir and black P (measured enthalpies usually start from red P or else from white P, which lies higher)."], "values": {"formation_energy_eV_per_atom": -1.345, "energy_above_hull_meV_per_atom": 15, "cohesive_energy_eV_per_atom": 6.22, "band_gap_eV": 0.0, "states_at_fermi_level_per_eV_per_atom": 0.46, "unenhanced_sommerfeld_coefficient_mJ_per_K2_per_mol_of_atoms": 1.08, "density_g_per_cm3": 9.26, "volume_Å3_per_atom": 18.66, "magnetic_order": "none", "formation_energy_with_spin_orbit_eV_per_atom": -1.338, "band_gap_with_spin_orbit_eV": 0.0, "states_at_fermi_level_with_spin_orbit_per_eV_per_atom": 0.48, "dimensions_of_bonding": 3, "is_polar": true, "nearest_neighbours_Å": {"Ir–P": 2.33, "Y–P": 3.01}, "neighbours": {"Y": "6 P (4 at 3.01 and 2 at 3.16 Å) and 6 Ir (2 at 3.04 and 4 at 3.07 Å) [YP₆ trigonal prism]", "Ir": "3 P (2 at 2.33 and 1 at 2.34 Å) and 6 Y (2 at 3.04 and 4 at 3.07 Å) [IrP₃ trigonal plane]", "P": "3 Ir (2 at 2.33 and 1 at 2.34 Å) and 6 Y (4 at 3.01 and 2 at 3.16 Å)"}, "shortest_distances_of_other_pairs_Å": {"Y–Y": 3.98, "Ir–Ir": 3.98}, "lowest_mixture_of_other_formulas": [{"formula": "YIr2P", "space_group": "I4_1/amd", "share_of_atoms": 0.667, "formation_energy_eV_per_atom": -1.098, "structure_is_by_analogy": true}, {"formula": "YP", "space_group": "Fm-3m", "share_of_atoms": 0.333, "formation_energy_eV_per_atom": -1.872, "structure_is_from": "the Materials Project"}], "energy_above_that_mixture_meV_per_atom": 11}, "structure": {"cell": {"a": 3.975, "c": 14.17}, "sites": [["Y", "4a", 0, 0, 0], ["Ir", "4a", 0, 0, 0.4121], ["P", "4a", 0, 0, 0.5769]], "relaxed_in": "r²SCAN", "before_relaxation": {"source": "a calculated one from the Open Quantum Materials Database", "space_group": "I4_1md", "cell": {"a": 3.993, "c": 14.226}, "sites": [["Y", "4a", 0, 0, 0], ["Ir", "4a", 0, 0, 0.4118], ["P", "4a", 0, 0, 0.5768]]}}, "notes_on_the_results": {"notes": ["Through its 6 P, Y shares faces with 2 Y, edges with 6 Y and 6 Ir, and corners with 12 Y (Y–P–Y 134 to 138°) and 6 Ir. Through its 3 P, Ir shares edges with 6 Y, and corners with 6 Y and 6 Ir (Ir–P–Ir 117 to 121°).", "The crystal lies 15 meV per atom above another structure of this formula, one from Alexandria in space group P2_13. That structure has a formation energy of −1.360 eV per atom and 19.1 Å³ per atom, and is listed with 12 atoms in its primitive cell. On its own mesh of k-points, that structure's gap is zero in r²SCAN.", "The relaxed crystal is itself among the listed phases, one built by analogy with a form of CeIrP.", "No lower state came from starting with parallel or opposed spins."]}, "run_times": {"relaxation_and_ground_state": ["The learned potential PET-MAD, first guess at the structure, which DFT may not use (6 atoms): 13 s on 4 vCPUs (AMD EPYC).", "r²SCAN single point, 8 runs (6 atoms): from 10 s (512 k-points, light settings) to 20 s (400 k-points, spin-polarised, light settings) on 4 vCPUs (AMD EPYC), summing to 1.9 min.", "r²SCAN single point, 2 runs (spin-polarised, light settings): 18 s (12 atoms, 200 k-points) and 53 s (24 atoms, 128 k-points) on 16 vCPUs (AMD EPYC).", "r²SCAN relaxation (6 atoms, 400 k-points, 7 steps): 13 s on 4 vCPUs (AMD EPYC).", "r²SCAN relaxation (6 atoms, 800 k-points, 4 steps): 10 s on 16 vCPUs (AMD EPYC).", "r²SCAN single point with band energies (6 atoms, 400 k-points, bands at 184 k-points): 25 s on 4 vCPUs (AMD EPYC).", "r²SCAN single point with density of states (6 atoms, 243 k-points, 1,944-point k-mesh for the density of states): 16 s on 4 vCPUs (AMD EPYC).", "r²SCAN+SOC single point with density of states (6 atoms, 243 k-points, 1,944-point k-mesh for the density of states): 18 s on 16 vCPUs (AMD EPYC).", "Together these used 39 vCPU-minutes."]}}